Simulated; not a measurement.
{"film": "amorphous Ga–Zn oxide (Ga:Zn = 5:1)", "defect": "two H in an oxygen vacancy", "method": "Plane-wave PAW DFT in VASP 6.6.1, with the potentials In_d, Ga_d_GW, Zn, O and H, at 450 eV, in a periodic amorphous cell of about 72 metal atoms, made self-consistent at the one k-point (¼, ¼, ¼). Each run begins with a rough one in PBEsol, which in a charged cell gives a BRMIX warning, as it starts from neutral atoms. Every run is a single point at a structure that r²SCAN relaxed in our DFT code, in a cell that a learned potential had quenched. A defect's structure is a minimum from a search about one site. It needn't be the lowest there, nor its charge the stable one. The cell has one defect for about 100 O, and a uniform background cancels any charge. Its O are matched to the perfect film's by the least movement, which also names any vacant site, and a distance from the defect is from the nearest of that site and its H. r²SCAN and LAK are meta-GGAs, and HSE06 is a screened hybrid. A shift is a core electron's binding energy, as XPS sees it, less its element's mean in the perfect cell. An initial-state shift has no hole, and is that of the depth of r²SCAN's 1s level, for the metals too. A shift with the hole comes from the cost in total energy of taking an electron from one atom's O 1s, In 3d, Ga 2p or Zn 2p shell and out of the cell, while the valence electrons relax, without spin, and the atoms and the other core electrons are held. That cost less the 1s level's depth is set against its mean over eight O, or two atoms of that metal, drawn at random from the perfect cell, and the difference is added to the initial-state shift. A defect's cell is aligned with the perfect one on the levels of the half of the atoms that lie furthest from the defect. The atoms described are any hydroxyl's O, the nearest metal to any H on metal and, where electrons are trapped, the nearby metal or pair of metals whose spheres gain most s electrons in r²SCAN. Beside an H, those must also match the metals that hold the electrons in our DFT code. If that leaves no O or no metal, the most changed one is added, which is that within 4 Å whose 1s level the defect moves most, up or down. In, Ga and Zn count as bonded to O within 2.65, 2.35 and 2.5 Å, and to H within 2.45, 2.2 and 2.25, and H to O within 1.3.", "film's_making": "The film is modelled by 8 cubic, periodic and stoichiometric cells of 174 atoms, with no surface and no hydrogen of their own. A learned potential cooled each from a melt, at 10 K/ps from 1,900 to 700 K, at no pressure. r²SCAN relaxed the cells to zero pressure, though a cube keeps a shear stress of about 1 GPa, and aged them: it put a vacancy (neutral, and +2) or a proton at each O, or a hydride beside each metal atom, relaxed, undid that and relaxed again, and kept any form that was over 0.04 eV lower with no O–O or metal–metal bond. A wider search can still find lower ones. A sputtered or ALD film isn't made so, and its structure may differ.", "known_errors": "An initial-state shift can have the wrong sign beside a defect: in our first 450 or so defects, r²SCAN's hole added 0.4 to 1.0 eV at a hydroxyl, and took 0.3 to 1.0 eV from a metal with trapped electrons, 0.2 ± 0.1 from a hydride's metal and 0.1 ± 0.2 from an O beside a vacancy. Beside a charged defect that was alone, with no free carriers, the shifts would be roughly 0.2 eV higher for each positive charge and lower for each negative one, which can be 100% of them, and that isn't added. The few drawn atoms leave the zero of the shifts with a hole unsure by about 0.04 eV, or 8% of a shift of 0.5 eV. In five defects' cells, a cutoff of 600 eV or four k-points moved r²SCAN's shifts by at most 0.01 eV, or 2% of their mean size. Between gases, such shifts were within about 5% of those of PySCF with all electrons, though each metal had only two or three gases. No larger cell was tried, and no second code has repeated a film.", "lab_check": "Against hydroxyls' measured O 1s shifts in eight crystalline hydroxides and oxyhydroxides, r²SCAN's were 14% (0.16 eV) off on average, mostly too small, which passes our bar of 25%. LAK's and HSE06's were 12% off. In amorphous InGaZnO₄, ZnGa₂O₄ and ZnAl₂O₄, seven separations of O 1s from a metal's line, less the same in that metal's own oxide, were 92% (0.23 eV) off in r²SCAN, which misses that bar, though the sources themselves scatter by 0.1 to 0.3 eV. The shifts of metal–metal bonds in GaSe and InSe had the right sign and were 33% too small, but are too few for a test. No shift at a vacancy or a hydride was checked.", "series": "XPS shifts: pairs of H in oxygen vacancies in amorphous Ga–Zn oxide (Ga:Zn = 5:1)", "cell": {"name": "cell 6, site 113", "atoms_with_no_defect": "Ga60 Zn12 O102", "side_Å": 12.78, "film's_density_g/cm³": 5.2}, "charge": "+2", "hydrogen_is": "one H on metal and a hydroxyl", "metals_about_the_vacant_site_in_the_perfect_film": "Ga3", "atoms_within_4_Å_of_the_defect_or_described_below,_by_their_numbers_in_this_cell,_xyz_in_Å": "the vacant site: 0.18 -0.12 -0.17; H 173: 0.00 0.00 0.00; H 174: -1.69 0.56 -3.01; O 167: -1.51 1.18 -3.78; O 142: -2.14 -0.59 -2.05; Ga 0: -1.57 -0.47 -0.32; Ga 54: 0.75 1.56 -0.07; Ga 17: -3.14 2.14 -3.98; Zn 69: -0.08 2.39 -3.14; Ga 59: 1.42 -1.35 -1.92; Ga 24: -1.34 -1.96 -3.18; Zn 60: -1.63 -0.34 -5.44; O 86: -0.08 -2.29 -1.70; O 100: -3.70 2.14 -2.22; O 79: -0.39 2.44 -1.16; O 161: 2.63 -1.30 -0.52; Ga 38: -3.98 0.50 -1.44; O 104: -1.93 -1.87 0.75; O 96: 0.76 2.15 1.67; O 152: 2.48 1.53 -0.47; O 137: -0.07 -1.32 -4.51; O 130: -2.78 -1.68 -4.56; O 127: -2.90 0.73 0.12; O 155: 1.56 0.29 -2.83; O 73: 0.16 -0.51 3.00; O 147: -4.25 1.13 -4.97; O 83: 1.30 -2.78 1.44; Ga 14: -0.57 -3.06 1.22; Ga 5: 1.79 -1.38 2.59; Ga 27: 0.14 1.31 3.19; O 89: -4.95 -0.58 -2.59; O 98: 2.99 -0.04 2.01; O 131: 1.01 1.46 -5.16; Ga 58: 3.75 0.12 0.31; O 111: -2.63 3.73 -4.65; O 118: -1.49 1.08 6.12; Ga 30: -4.44 -1.88 -3.78; Ga 35: 3.09 1.27 -2.22; Ga 11: 1.68 -0.37 -4.68", "atoms": [{"line": "O 1s of atom 167", "is": "a hydroxyl's O", "neighbours_(and_how_many_O_each_metal_has)": "Ga at 1.91 Å (4 O), Zn at 1.98 Å (4 O), Zn at 2.24 Å (5 O); H at 1.005 Å", "from_the_defect_Å": 1.01, "in_the_perfect_film": "Ga at 1.81 Å (4 O), Zn at 1.88 Å (3 O), Zn at 1.96 Å (4 O)", "moved_from_there_Å": 0.12, "initial-state_shift_in_r²SCAN_eV": 0.85, "of_which_the_change_from_the_perfect_film_eV": 1.75, "shift_with_the_hole_eV": {"r²SCAN": 1.31, "LAK": 1.4, "HSE06": 1.33}}, {"line": "Ga 2p of atom 0", "is": "the nearest metal to an H on metal", "neighbours": "O at 1.81, 1.83 and 1.85 Å; H at 1.67 Å; nearest metal Ga at 2.83 Å", "from_the_defect_Å": 1.67, "in_the_perfect_film": "O at 1.83, 1.83, 1.83 and 1.84 Å; nearest metal Ga at 2.76 Å", "moved_from_there_Å": 0.04, "initial-state_shift_in_r²SCAN_eV": 0.94, "of_which_the_change_from_the_perfect_film_eV": 0.86, "shift_with_the_hole_eV": {"r²SCAN": 0.77, "LAK": 0.75, "HSE06": 0.82}}], "other_atoms_within_4_Å": {"columns": "the atom (and its neighbours), its distance from the defect in Å, its initial-state shift in r²SCAN, and the change in that from the perfect film, in eV", "rows": ["O 142 (Ga3) 1.56 0.52 0.61", "Ga 54 (3 O and 1 H, was 4 O) 1.73 0.97 0.84", "Ga 17 (4 O) 2.35 -0.23 0.57", "Zn 69 (4 O, was 3 O) 2.44 0.76 0.56", "Ga 59 (4 O) 2.47 0.44 0.19", "Ga 24 (5 O) 2.55 0.35 0.25", "Zn 60 (5 O, was 4 O) 2.58 0.58 0.51", "O 86 (Ga3) 2.67 0.47 0.46", "O 100 (Ga3) 2.67 0.08 0.21", "O 79 (Ga2Zn) 2.73 0.62 0.42", "O 161 (Ga3) 2.74 0.06 0.08", "Ga 38 (5 O) 2.77 0.20 0.22", "O 104 (Ga3) 2.80 0.80 0.28", "O 96 (Ga3) 2.83 1.06 0.22", "O 152 (Ga3) 2.85 0.33 0.34", "O 137 (Ga3Zn) 2.90 0.37 0.32", "O 130 (Ga2Zn2) 2.93 0.42 0.18", "O 127 (Ga3) 2.99 0.49 0.29", "O 155 (Ga3) 3.02 0.93 0.41", "O 73 (Ga2Zn) 3.05 0.70 0.12", "O 147 (Ga2Zn) 3.27 -0.28 0.18", "O 83 (Ga3) 3.30 0.83 0.03", "Ga 14 (4 O) 3.34 0.24 0.06", "Ga 5 (4 O) 3.43 0.36 0.01", "Ga 27 (4 O) 3.45 0.49 0.10", "O 89 (Ga3Zn) 3.47 0.03 0.05", "O 98 (Ga3) 3.56 0.07 0.05", "O 131 (Ga3Zn, was Ga3) 3.56 0.82 0.59", "Ga 58 (6 O) 3.61 -0.10 0.12", "O 111 (Ga3) 3.68 -0.21 0.18", "O 118 (Ga2Zn) 3.69 0.41 0.26", "Ga 30 (4 O) 3.75 -0.28 0.03", "Ga 35 (4 O) 3.82 0.62 0.22", "Ga 11 (5 O, was 6 O) 3.87 0.56 0.29"]}, "initial-state_shifts_in_r²SCAN_of_the_cell's_100_O_other_than_a_hydroxyl's": {"mean_change_from_the_perfect_film_of_the_20_within_4_Å_eV": 0.26, "greatest_eV": {"here": 1.33, "at_the_same_sites_in_the_perfect_film": 1.24}, "number_over_+0.8_eV": {"here": 8, "at_the_same_sites_in_the_perfect_film": 4}}, "rough_addition_to_the_shifts_beside_the_defect_if_it_were_alone,_with_no_background_or_free_carriers,_as_a_point_charge_in_the_film's_calculated_static_permittivity_eV": 0.49, "mean_seconds_for_one_hole_on_16_vCPUs,_with_the_last_two_starting_from_r²SCAN's_orbitals": {"the start in PBEsol": 246, "r²SCAN": 308, "LAK": 356, "HSE06": 2937}, "run_times": ["r²SCAN ground state, with core levels and field gradients, in VASP, 2 runs (174 to 175 atoms): 408 to 522 s each on 16 vCPUs (AMD EPYC).", "single points with a core hole in r²SCAN, then LAK, then HSE06, in VASP, 2 runs (175 atoms): 3,844 to 3,851 s each on 16 vCPUs (AMD EPYC).", "LAK ground state, with core levels and field gradients, in VASP (175 atoms): 756 s on 16 vCPUs (Intel Xeon).", "HSE06 ground state, with core levels and field gradients, in VASP (175 atoms): 2,498 s on 16 vCPUs (AMD EPYC)."]}